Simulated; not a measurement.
{"formula": "BaAgCoF6", "space_group": "P1", "property": "band gap", "method": {"name": "HSE06, without phonons or spin–orbit coupling", "program": "dft", "known_error": "In our tests on 44 magnetic insulators of 3d metals, HSE06 missed the measured gap, mostly an edge of absorption, by 0.7 eV on average, and was usually too wide."}, "notes": ["Whether the gap is direct is judged in the zone of the magnetic cell, which is twice as large as the crystal's primitive cell and folds its bands.", "Excitations within a partly filled d shell can absorb light far below this gap.", "The remaining notes are on the crystal's structure and ground state.", "r²SCAN+U can choose the wrong magnetic order, or give one to a crystal that really has none.", "With a U, an order of the d orbitals can distort a crystal far more than it really does."], "caution": "The crystal's structure or ground state is in some doubt; see the notes after the results.", "values": {"band_gap_eV": 3.35, "gap_type": "direct", "least_direct_gap_eV": 3.35, "sizes_of_the_largest_moments_within_atomic_spheres_μB": {"Co": 3.17, "F": 0.14}}, "structure": {"cell": {"a": 4.513, "b": 5.594, "c": 5.594, "alpha": 61.21, "beta": 89.8, "gamma": 89.51}, "sites": [["Ag", "1a", 0, 0, 0], ["Ba", "1a", 0.53, 0.6694, 0.6748], ["Co", "1a", 0.2258, 0.3326, 0.3377], ["F", "1a", 0.0101, 0.9944, 0.545], ["F", "1a", 0.0118, 0.4475, 0.9959], ["F", "1a", 0.4558, 0.6684, 0.1509], ["F", "1a", 0.4593, 0.1963, 0.6709], ["F", "1a", 0.4742, 0.1533, 0.2071], ["F", "1a", 0.9977, 0.5378, 0.4512]], "relaxed_in": "r²SCAN+U (U = 2.3 eV on Co)", "starting_structure": "a calculated one from the Alexandria database"}, "ground_state": {"method": "r²SCAN+U", "program": "dft", "energy_above_hull_meV_per_atom": 20, "band_gap_eV": 1.7, "magnetic_order": "antiferromagnetic"}, "notes_on_the_results": {"notes": ["The remaining notes are on the crystal's structure and ground state.", "The crystal's relaxation began in space group P312 with 9 atoms in the primitive cell, and didn't keep that symmetry.", "Against the structure on which the magnetic orders were first compared, the lowest one's relaxation strains the crystal by up to 1.3% and shifts atoms by up to 0.84 Å."]}, "run_times": {"this_property": ["HSE06 single point with band energies (18 atoms, 32 k-points, bands at 5 k-points, spin-polarised): 67 s on 16 vCPUs (AMD EPYC)."]}}